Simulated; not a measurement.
{"formula": "TiS2", "space_group": "R-3m", "property": "point defect", "of": {"defect": "P on S's site"}, "method": {"name": "HSE06 supercell at one k-point, with the atoms held where r²SCAN+rVV10 left them after a search in PBEsol, and corrected for its size", "program": "VASP 6.6.1, with our DFT code for the band gap and the permittivities, and pydefect 0.10.1 for the correction", "known_error": "Only two deep acceptors' levels were checked, which were 0.06 and 0.13 eV deeper than measured."}, "notes": ["Charges from +3 to −1 were calculated, in a supercell of 48 atoms whose images lie 10.1 Å apart. There, at one mean-value k-point, away from Γ, VASP relaxed 16 defect structures with PBEsol, and then, with r²SCAN+rVV10, the best at each charge that the defect held. A relaxation stops, often at its first step in the second functional, once it is predicted to gain under 4 meV more in the first or 8 meV in the second, and that gain is counted. One that runs out of steps may have up to 50 meV left. The size correction (after Kumagai and Oba) uses a static permittivity of 6 to 130 by axis.", "Only the nearest neighbours are listed, so longer bonds may be left out."], "caution": "Some of these results are doubtful; see the notes after them.", "structure": {"cell": {"a": 3.41, "c": 18.91}, "sites": [["Ti", "3a", 0, 0, 0], ["S", "6c", 0, 0, 0.4076]], "relaxed_in": "r²SCAN+rVV10", "starting_structure": "a calculated one from the Materials Project"}, "values": {"host_band_gap_eV": 0.66}, "ground_state": {"method": "r²SCAN+rVV10", "program": "our DFT code", "energy_above_hull_meV_per_atom": 27, "magnetic_order": "none"}, "notes_on_the_results": {"notes": ["VASP then ran HSE06 on four of the defect's structures and on the perfect cell, with the atoms held. Those are the states that were stable in r²SCAN or might become so, and the hybrid hasn't tested any other charge. The valence-band top is the perfect cell's highest level, moved by r²SCAN's step from its k-point to the true top, and the gap of 0.7 eV is HSE06's by our DFT code.", "As the Fermi level rises through the gap, the defect's charge seems to go from +3 to −1. (+3/−1) isn't settled: at a charge of +2, its electron might trap itself in so polar a crystal, and no distortion that would trap it was calculated. Whatever that state's energy, the charges +3 and +1 cross 0.35 eV above the valence-band top and 0.31 eV below the conduction-band bottom. The charge of −1 may not be stable at all, since the state at a charge of +2 may lie lower.", "Counting from the valence-band top, the study from r²SCAN+rVV10's energies, in the same gap, has (+3/−1) unsettled at 0.12 eV.", "At a charge of −1, it has 3 Ti at 2.41 Å, where S had 3 Ti at 2.42 Å. At a charge of +3, it has 2 S at 2.10 to 2.19 Å and 2 Ti at 2.36 to 2.54 Å, where S had 3 Ti at 2.42 Å (of which 1 Ti is now 3.54 Å away), and lies 1.3 Å off the site, and one Ti atom has moved 0.8 Å away from the defect's site.", "Not every starting structure settled in the search for a distortion that traps a hole at a charge of −1, so a lower state at a charge of 0 may have been missed.", "These further numbers aren't settled. By HSE06's own states, at +3, +1, 0 and −1, (+3/−1) lies 0.33 eV below the conduction-band bottom.", "The remaining notes are on the crystal's structure and ground state.", "The crystal's relaxation moved far from the starting structure.", "The crystal lies 27 meV per atom above another structure of this formula, one from the Materials Project in space group P-3m1.", "In r²SCAN+rVV10, a gap as narrow as this crystal's is often half the real one, or less."]}, "run_times": {"this_property": ["Our DFT code, r²SCAN single point, 2 runs (3 atoms): 5 s (196 k-points) and 6 s (722 k-points) on 4 vCPUs (AMD EPYC).", "Our DFT code, r²SCAN single point with band energies, 3 runs (3 atoms, 432 k-points): from 5 s (bands at 8 k-points) to 7 s (bands at 214 k-points) on 4 vCPUs (AMD EPYC), summing to 17 s.", "Our DFT code, HSE06 single point with band energies (3 atoms, 256 k-points, bands at 1 k-point): 15 s on 16 vCPUs (AMD EPYC).", "Our DFT code, HSE06 single point (3 atoms, 256 k-points): 9 s on 16 vCPUs (AMD EPYC).", "Our DFT code, r²SCAN DFPT Γ-point phonons, permittivity and Born charges with their ground state (3 atoms, 722 k-points, 3,136-point k-mesh for the density and further k-points of its own for the field's response): 26 s on 16 vCPUs (AMD EPYC).", "pydefect, finite-size charge corrections, 19 runs: 2 to 4 s each on 4 vCPUs, summing to 59 s.", "Its runs, timed or not, include those on the perfect crystal, and the semilocal search for the defect's structures."]}}